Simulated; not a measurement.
{"formula": "BSb", "space_group": "F-43m", "property": "relaxed structure and ground state", "method": {"name": "vdW-DF-cx", "program": "VASP 6.6.1", "in_general": "The crystal is relaxed with density functional theory in VASP, a plane-wave PAW code, using vdW-DF-cx, a nonlocal van der Waals functional, with spin. DFT starts from a learned potential's guess (PET-MAD or PET-OMat) where that lies near the starting structure, and from the starting structure too where the guess goes far. A few collinear magnetic orders are tried wherever a moment survives, and the relaxation keeps the starting symmetry unless such an order lowers it. All this is at 0 K, for perfectly ordered crystals, without zero-point energy, spin–orbit coupling or a Hubbard U. VASP gives the energies, forces and stresses, and our own optimiser moves the atoms and the cell, with the stress corrected for the finite cutoff."}, "values": {"volume_Å3_per_atom": 18.01, "density_g_per_cm3": 6.11, "formation_energy_eV_per_atom": 0.35, "band_gap_eV": 0.71, "least_direct_gap_eV": 2.57, "magnetic_order": "none"}, "structure": {"cell": {"a": 5.243}, "sites": [["B", "4a", 0, 0, 0], ["Sb", "4c", 0.25, 0.25, 0.25]], "relaxed_in": "vdW-DF-cx", "starting_structure": "a calculated one from the Materials Project", "before_relaxation": {"space_group": "F-43m", "cell": {"a": 5.282}, "sites": [["B", "4a", 0, 0, 0], ["Sb", "4c", 0.25, 0.25, 0.25]]}}, "notes_on_the_results": {"notes": ["Relaxed BSb: space group F-43m, 2 atoms in the primitive cell, 18.01 Å³ per atom, 6.11 g/cm³", "Neighbours: B has 4 Sb at 2.27 Å. Sb has 4 B at 2.27 Å [SbB₄ tetrahedron]. The shortest Sb–Sb distance is 3.71 Å.", "Formation energy: 0.350 eV per atom, from α-rhombohedral B (space group R-3m) and rhombohedral Sb (space group R-3m).", "Magnetism: no moments survive from a start with parallel spins.", "Band gap (vdW-DF-cx): 0.71 eV, indirect, from Γ to a point near k = (0.89, 0, 0). The least direct gap is 2.57 eV, at Γ. Here k is in the reciprocal axes of the conventional cell."]}, "run_times": {"this_calculation": ["The learned potential PET-MAD, first guess at the structure, which DFT may not use (2 atoms): 13 s on 4 vCPUs (AMD EPYC).", "VASP, vdW-DF-cx single point, 2 runs (2 atoms): 11 s (8×8×8 k-mesh) and 17 s (5×5×5 k-mesh, spin-polarised, light settings) on 16 vCPUs (AMD EPYC).", "The learned potential PET-OMat, finite-difference Hessian to precondition DFT's relaxation (2 atoms): 13 s on 4 vCPUs (AMD EPYC).", "VASP, vdW-DF-cx relaxation (2 atoms, 7×7×7 k-mesh, 3 steps): 28 s on 16 vCPUs (AMD EPYC).", "VASP, vdW-DF-cx single point with band energies (2 atoms, 8×8×8 k-mesh, bands at 140 k-points): 21 s on 16 vCPUs (Intel Xeon).", "Together these used 22 vCPU-minutes."]}}